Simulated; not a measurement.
{"material": "A free film of rutile (P4₂/mnm) SnO2 with (110) faces, 4 layers of cations thick, with its lattice free, bare", "series": ["A free film of rutile (P4₂/mnm) SnO2 with (110) faces, 4 layers of cations thick, bare. What changes is the strain.", "A free film of a compound in the phase rutile (P4₂/mnm) with (110) faces, 4 layers of cations thick, with its lattice free, bare. What changes is the compound."], "method": "Plane-wave PAW DFT in VASP 6.6.1, with static nuclei and a 600 eV cutoff, on a neutral periodic film of Sn8O16 with 14 Å of vacuum and a dipole correction. It was cut from the crystal's r²SCAN+rVV10 structure (indexed on a cell of 4.748, 4.748 and 3.201 Å at 90.0°, 90.0° and 90.0°), with a face of 3.201 × 6.715 Å at 90.0°. Energies are on a 4×2 k-mesh that is shifted off Γ. Levels are on a 6×4 one with Γ, which can miss a band's edge, and so are HSE06's energies, as differences from r²SCAN+rVV10's. One-shot HSE06 is HSE06's energy and levels on r²SCAN+rVV10's orbitals, without self-consistency. There is no vibrational energy, substrate or electrode. It began as the film that was found at that lattice with the help of the learned potential PET-MAD, whose search is in its own record, and r²SCAN+rVV10 then relaxed its atoms and its face's cell, with steps from PET-MAD. Areas are those before that, and its bonds are compared with the crystal's with that strain undone. Every atom was free, with no symmetry. The other functionals' values are single points on that structure and on its crystal's. By our own marks, a film keeps its phase if at most a twentieth of its middle layers' bonds break, as few are new, and as vectors they lie within 0.35 Å of the crystal's on average. A bond that moves by over 1.2 Å counts as broken.", "known_errors": ["r²SCAN+rVV10's bare surface energies, as means over Wulff shapes, against 17 measured on oxides, nearly all by calorimetry on powders: 28% off on average (our mark is 25%), and 7 are too large in size; the changes between them are 79% off (mark 50%), and 37 of 49 go the right way. This missed our marks. The measurements disagree too: monoclinic ZrO2 has 3.45 J/m² by its heat of solution (Radha et al., 2009), and 1.93 by that of adsorbing water (Drazin and Castro, 2015).", "r²SCAN+rVV10's shifts of the outer atoms, against 18 from diffraction on TiO2, Al2O3, MgO and ZnO: 64% off on average (our mark is 40%), and 12 are too large in size; 16 of 18 have the right sign. This missed our marks.", "The crystals' ionisation energies in HSE06, one-shot or self-consistent, against 9 from photoemission on oxides and GaN: 7% off on average (our mark is 10%), and 3 are too large in size; the changes between them are 71% off (mark 50%), and 24 of 27 go the right way. This missed our marks.", "A search with twice the effort, from another seed, found a lower form, by over 0.02 J/m², in 0 of 40 bare films that keep their phase. The largest gain was 0.00 J/m², or 0% of their mean surface energy.", "The records give the forms so found, but a film with no such start may have missed as much.", "In PBEsol, Quantum ESPRESSO's energies for each area differ from VASP's by 1.1% on average, in 82 of our bare films.", "On average over the 16 of our bare SnO2 films that had both, one-shot HSE06 differs from self-consistent HSE06 by 1.1% in the energy for each area, +0.05 eV (+0.6%) in the ionisation energy and +0.01 eV (+0.5%) in the gap."], "thickness_at_the_crystal's_density_nm": 1.34, "r²SCAN+rVV10_phase": "Of the 30 bonds that its middle has as cut, it has broken 0, and it has made 0 new. As vectors they lie 0.09 Å from the crystal's. The coordination there is 6.0. So it keeps its phase.", "energies": {"about": "The film's energy over that of its crystal, for the area of its two faces, so it's their mean.", "surface_energy_J_per_m2": {"r²SCAN+rVV10": 1.49, "r²SCAN": 1.278, "PBEsol": 1.118, "LDA": 1.316, "one-shot HSE06": 1.175, "spread_as_percent_of_the_main_value": 25}, "the_compound's_usual_phase": "rutile (P4₂/mnm)", "the_film's_energy_over_that_phase's_crystal_meV_per_cation": {"r²SCAN+rVV10": 499.6, "r²SCAN": 428.7, "PBEsol": 374.9, "LDA": 441.3, "one-shot HSE06": 394.1}}, "r²SCAN+rVV10_stress": {"principal_strains_percent": [0.79, -1.39], "energy_gained_by_freeing_the_lattice_meV_per_cation": 8.4}, "levels_eV": {"the_top's_vacuum_over_the_bottom's": {"r²SCAN+rVV10": 0.0, "r²SCAN": 0.0, "PBEsol": 0.0, "LDA": 0.0}, "about_the_edges": "Against the vacuum beside each face. The film's own edges are its last filled and first empty levels, wherever in the film they lie. The crystal's edges are those of the bulk, placed by the mean potential at the middle layers' cations, so they leave out surface states and confinement.", "the_film's_own_edges": {"r²SCAN+rVV10": {"top": {"ionisation_energy": 7.89, "electron_affinity": 6.39}, "bottom": {"ionisation_energy": 7.89, "electron_affinity": 6.39}, "gap": 1.51}, "one-shot HSE06": {"top": {"ionisation_energy": 8.74, "electron_affinity": 6.21}, "bottom": {"ionisation_energy": 8.75, "electron_affinity": 6.22}, "gap": 2.53}}, "the_crystal's_edges": {"r²SCAN+rVV10": {"top": {"ionisation_energy": 8.39, "electron_affinity": 6.61}, "bottom": {"ionisation_energy": 8.39, "electron_affinity": 6.61}, "gap": 1.78}, "one-shot HSE06": {"top": {"ionisation_energy": 9.27, "electron_affinity": 6.4}, "bottom": {"ionisation_energy": 9.27, "electron_affinity": 6.4}, "gap": 2.87}}}, "r²SCAN+rVV10_structure": {"about": "Coordinations are Hoppe's effective ones, with their weighted bond lengths. An anion's charge is Bader's, with its hydrogens'. A face's anions are those down to 1.2 Å under its outer layer of cations.", "space_group_within_0.05_A": "P2/m", "its_cut_leaves_two_like_faces": true, "the_crystal": {"coordination": 6.0, "bond_A": 2.061, "bader_charge_e": 2.61, "anions": ["4 O on 3 cations at 2.06 Å, -1.30 e"]}, "layers_of_cations_from_the_top": {"coordination": [5.3, 6.0, 6.0, 5.3], "bond_A": [2.047, 2.059, 2.059, 2.047], "bader_charge_e": [2.52, 2.6, 2.6, 2.52]}, "spacings_between_them_A": [3.41, 3.374, 3.41], "their_changes_from_the_crystal's_percent": [1.6, 0.5, 1.6], "each_face's_anions_and_any_foreign_ones_inside": {"top": ["1 O on 2 cations at 1.97 Å, -1.20 e", "2 O on 3 cations at 2.07 Å, -1.26 e"], "bottom": ["1 O on 2 cations at 1.97 Å, -1.20 e", "2 O on 3 cations at 2.07 Å, -1.26 e"]}, "cell_A": [[3.156, 0.0, 0.0], [0.0, 6.767, 0.0], [0.0, 0.0, 27.0]], "fractional_positions": {"O": "0.0006 0.0028 0.7399; 0.5006 0.3165 0.6921; 0.5006 0.6884 0.6919; 0.0006 0.0022 0.6423; 0.0007 0.5006 0.6077; 0.5006 0.8041 0.5634; 0.5007 0.1970 0.5630; 0.0006 0.5007 0.5103; 0.0006 0.9990 0.4897; 0.5006 0.3027 0.4370; 0.5007 0.6955 0.4366; 0.0006 0.9991 0.3923; 0.0006 0.4975 0.3577; 0.5006 0.8112 0.3081; 0.5006 0.1831 0.3079; 0.0006 0.4968 0.2601", "Sn": "0.5006 0.0025 0.6962; 0.0006 0.5023 0.6814; 0.0006 0.0006 0.5673; 0.5006 0.5006 0.5577; 0.5006 0.9991 0.4423; 0.0006 0.4990 0.4327; 0.0006 0.9973 0.3186; 0.5006 0.4971 0.3039"}}, "run_times": ["a crystal's r²SCAN+rVV10 relaxation in VASP, with steps from PET-MAD (6 atoms): 398 s on 16 vCPUs (AMD EPYC).", "a search of the faces with the learned potential PET-MAD, 2 runs (24 atoms): 132 to 418 s each on 16 vCPUs (AMD EPYC).", "a film's r²SCAN+rVV10 relaxation in VASP, with steps from PET-MAD, 2 runs (24 atoms): 646 to 846 s each on 16 vCPUs (AMD EPYC).", "a film's single points in VASP, in r²SCAN+rVV10, r²SCAN, PBEsol and the LDA, with Bader's charges by critic2 (24 atoms): 589 s on 16 vCPUs (Intel Xeon).", "a film's one-shot HSE06 single point in VASP, after one in r²SCAN+rVV10 (24 atoms): 872 s on 16 vCPUs (AMD EPYC).", "a crystal's single points in VASP, in r²SCAN+rVV10, r²SCAN, PBEsol and the LDA, with Bader's charges by critic2 (6 atoms): 240 s on 8 vCPUs (AMD EPYC).", "a crystal's one-shot HSE06 single point in VASP, after one in r²SCAN+rVV10, 2 runs (6 atoms): 343 to 525 s each on 16 vCPUs (AMD EPYC).", "a crystal's single points in VASP, in r²SCAN+rVV10, r²SCAN, PBEsol and the LDA, with Bader's charges by critic2 (6 atoms): 265 s on 16 vCPUs (Intel Xeon)."]}